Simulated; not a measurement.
{"formula": "YRhPtZn", "space_group": "F-43m", "property": "orbital make-up of the electronic states", "method": {"name": "r²SCAN, with Löwdin's projections of the states", "program": "our DFT code", "known_error": "In our tests on 61 crystals, our DFT code and VASP agreed within 0.05 eV on a centre and 1 point on a share nine times in ten, but another choice of orbitals often changes a share by 10 to 60% of itself, and typically moves a centre by 0.1 eV, or by 0.3 for an early metal's d and 0.7 for a metal's p."}, "notes": ["Our DFT code projects the states on free atoms' orbitals, made orthogonal by Löwdin's method, and our own script averages over energy, so counts and shares are approximate.", "A shell's centre is the mean energy of the middle 80% of its filled states, over all its element's atoms, and its marks are the means around their 10% and 90% points. Its count includes its share of the bonds, so a formally empty shell has one too.", "In our tests against measurement (in arXiv:1505.05245 and arXiv:2007.11150), r²SCAN put the d states of Zn and Cd 1.6 to 3.2 eV too high.", "Energies are from the Fermi level, and states are counted down to −12 eV, or −17 for Y 4d and Zn 3d. A shell may have gaps between its marks, so its centre is a mean and needn't be a level. Weight in a distant band can pull a mark far out, and the centre too.", "Densities of states are of both spins, and are converged to about 5%, except beside narrow peaks and in dips. Those at the Fermi level are averaged over about 0.1 eV, so beside a steep edge they take in its tail.", "The rest of the states lies in shells that aren't named, such as most elements' outer s, or in no orbital, as between the atoms. Most metals' empty p shells aren't projected on, so their neighbours' counts and shares take in part of that weight.", "The d shell of Y is wide enough to take in part of the neighbours' states, so its weight in the filled states and at the Fermi level can be too high.", "These states are calculated without spin–orbit coupling, which would split Pt 5d."], "structure": {"cell": {"a": 6.483}, "sites": [["Y", "4a", 0, 0, 0], ["Rh", "4c", 0.25, 0.25, 0.25], ["Pt", "4d", 0.75, 0.75, 0.75], ["Zn", "4b", 0.5, 0.5, 0.5]], "relaxed_in": "r²SCAN", "starting_structure": "a calculated one from the Alexandria database"}, "values": {"filled_shells": {"Y 4d": {"electrons_per_atom": 2.3, "centre_eV": -3.33, "lower_mark_eV": -5.9, "upper_mark_eV": -0.8}, "Rh 4d": {"electrons_per_atom": 8.6, "centre_eV": -2.34, "lower_mark_eV": -4.2, "upper_mark_eV": -1.4}, "Pt 5d": {"electrons_per_atom": 9.1, "centre_eV": -3.72, "lower_mark_eV": -5.0, "upper_mark_eV": -2.2}, "Zn 3d": {"electrons_per_atom": 10.0, "centre_eV": -7.33, "lower_mark_eV": -7.4, "upper_mark_eV": -7.0}}, "states_at_the_fermi_level_per_eV_per_atom": 0.54, "mean_states_per_eV_per_atom_in_ranges_from_the_fermi_level": {"−1.5 to 0 eV": 0.39, "−0.3 to 0 eV": 0.22, "0 to 0.3 eV": 0.68, "0 to 1.5 eV": 0.51}, "shares_at_the_fermi_level_percent": {"Rh 4d": 37, "Y 4d": 18, "Pt 5d": 13, "the rest": 32}, "states_at_the_fermi_level_per_eV_per_atom_of_its_element": {"Y 4d": 0.39, "Rh 4d": 0.78, "Pt 5d": 0.27, "Zn 3d": 0.006}}, "ground_state": {"method": "r²SCAN", "program": "our DFT code", "energy_above_hull_meV_per_atom": 119, "magnetic_order": "none"}, "notes_on_the_results": {"notes": ["Within 1.5 eV of the Fermi level the density of states, per eV and atom and averaged over about 0.1 eV, is highest (0.71) at +0.10 eV. Within 1.5 eV of the Fermi level it is lowest (0.16) at −0.25 eV."]}, "run_times": {"this_property": ["Our DFT code, r²SCAN single point with density of states (4 atoms, 10×10×10 k-mesh, 18×18×18 k-mesh for the density of states): 54 s on 4 vCPUs (Intel Xeon)."]}}